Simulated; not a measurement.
{"material": "Ir(111) on ZrN(110) (rock salt structure)", "family": "metal films on ceramics with which they would react", "design": {"metal": "Ir(111)", "substrate": "ZrN(110)"}, "interface": "Ir(111) on ZrN(110) (rock salt structure)", "metal_structure": "fcc", "model": "A clean film on a clean face, at 0 K. It is strained to a common cell with at least six of its atoms to a layer, and never to a smaller one or a multiple of that, even where the two lattices match, so it usually meets the face at many different sites. The work of adhesion is the work to part them, or twice the metal's surface energy if that is less. The contact angle follows from it by the Young–Dupré equation.", "method": "r²SCAN+rVV10 with PAW at 450 eV, in the DFT code. The learned potential PET-MAD searched for the face's reconstruction and the film's placing, and DFT relaxed the lowest that it found, with the ceramic's lower half held and the film's outer layers rigid. There is no dipole correction. Each material's crystal and surface energy, and an insulator's band edges, were calculated once beforehand, and aren't among this design's timed runs.", "check_against_measurements": {"summary": "This method failed its check. On 45 pairs that would react, changes in the work of adhesion were 1.3 J/m² from those of liquid drops, mostly read at second hand, where 0.45 was allowed and predicting none gives 0.94. Under half of the large changes had the right sign. The drops' works were divided by 0.78, for temperature. A real drop lies on the products of its reaction, while this film lies on the unreacted crystal. The angle was not scored, and the height and any barrier are unchecked.", "properties": {}}, "work_of_adhesion_J_per_m2": 3.61, "work_to_part_J_per_m2": 3.61, "work_to_part_before_sides_relax_J_per_m2": 4.56, "work_to_part_by_PET_MAD_J_per_m2": 3.15, "given_back_as_sides_relax_J_per_m2": {"film": 0.68, "ceramic": 0.27}, "contact_angle_degrees": 76, "metal_surface_energy_J_per_m2": 2.91, "ceramic_surface_energy_mean_of_both_faces_J_per_m2": 3.06, "first_layer_above_highest_ceramic_atom_angstrom": 2.22, "first_layer_to_nearest_ceramic_atom": {"Ir–Zr": {"least_angstrom": 2.54, "mean_angstrom": 2.78, "film_atoms": 12, "film_atoms_near_the_least": 9, "near_means_within_angstrom": 0.35}, "Ir–N": {"least_angstrom": 2.12, "mean_angstrom": 2.93, "film_atoms": 12, "film_atoms_near_the_least": 3, "near_means_within_angstrom": 0.35}}, "in_the_top_angstrom_of_a_cell_of_the_bare_face": "1 N and 1 Zr", "area_angstrom2": 74.1, "film_principal_strains": [-0.0052, -0.0253], "angle_as_laid_between_film_shortest_in_plane_bond_and_face_shortest_repeat_degrees": 25.2, "k_mesh": [3, 3, 1], "structure_relaxed_by_PET_MAD": {"cell_angstrom": [[-6.473, 4.577, 0.0], [-3.237, -9.154, 0.0], [0.0, 0.0, 28.103]], "elements": ["Zr", "Zr", "Zr", "Zr", "Zr", "N", "N", "N", "N", "N", "Zr", "Zr", "Zr", "Zr", "Zr", "N", "N", "N", "N", "N", "Zr", "Zr", "Zr", "Zr", "Zr", "N", "N", "N", "N", "N", "Zr", "Zr", "Zr", "Zr", "Zr", "N", "N", "N", "N", "N", "Zr", "Zr", "Zr", "Zr", "Zr", "N", "N", "N", "N", "N", "Zr", "Zr", "Zr", "Zr", "Zr", "N", "N", "N", "N", "N", "Ir", "Ir", "Ir", "Ir", "Ir", "Ir", "Ir", "Ir", "Ir", "Ir", "Ir", "Ir", "Ir", "Ir", "Ir", "Ir", "Ir", "Ir", "Ir", "Ir", "Ir", "Ir", "Ir", "Ir", "Ir", "Ir", "Ir", "Ir", "Ir", "Ir", "Ir", "Ir", "Ir", "Ir", "Ir", "Ir", "Ir", "Ir", "Ir", "Ir", "Ir", "Ir", "Ir", "Ir", "Ir", "Ir", "Ir", "Ir"], "positions_angstrom": [[-4.854, -2.287, 5.529], [-4.854, 2.29, 5.529], [-1.617, -2.287, 5.529], [-4.854, -6.864, 5.529], [-8.09, -2.287, 5.529], [-4.854, -4.577, 5.5], [-4.854, 0.0, 5.5], [-8.091, 0.0, 5.5], [-1.617, 0.0, 5.5], [-8.091, -4.577, 5.5], [-6.472, -4.576, 6.931], [-6.472, 0.001, 6.931], [-3.235, -4.576, 6.931], [-3.235, 0.001, 6.931], [-9.708, -4.576, 6.931], [-6.472, -2.288, 6.994], [-6.472, 2.29, 6.994], [-3.236, -2.288, 6.994], [-6.472, -6.865, 6.994], [-3.236, -6.865, 6.994], [-4.855, -2.288, 8.634], [-4.855, 2.289, 8.634], [-1.618, -2.288, 8.634], [-4.855, -6.866, 8.634], [-8.091, -2.288, 8.634], [-4.855, -4.577, 8.634], [-4.855, -0.0, 8.634], [-1.618, -4.577, 8.634], [-1.618, -0.0, 8.634], [-8.091, -4.577, 8.634], [-6.489, -4.585, 10.276], [-6.474, 0.002, 10.255], [-3.244, -4.589, 10.258], [-3.235, 0.015, 10.258], [0.006, 0.012, 10.276], [-6.5, -2.287, 10.266], [-6.445, 2.288, 10.267], [-3.239, -2.288, 10.215], [-3.245, 2.289, 10.296], [-3.225, -6.863, 10.293], [-4.857, -2.301, 11.886], [-4.846, 2.28, 11.984], [-1.629, -2.283, 11.879], [-4.852, -6.861, 11.976], [-8.108, -2.27, 12.006], [-4.868, -4.578, 11.981], [-4.852, -0.004, 11.939], [-8.106, 0.002, 11.946], [-1.613, -0.002, 11.978], [-8.098, -4.573, 11.96], [-6.524, -4.566, 13.598], [-6.476, 0.018, 13.564], [-3.225, -4.532, 13.622], [-3.269, -0.056, 13.587], [-9.68, -4.61, 13.586], [-6.416, -2.285, 13.376], [-6.535, 2.294, 13.376], [-3.237, -2.297, 13.16], [-6.438, -6.928, 13.425], [-3.268, -6.789, 13.407], [-8.428, -8.594, 15.93], [-10.517, -6.992, 15.404], [-10.941, -9.647, 15.924], [-11.171, -12.363, 15.96], [-8.192, -5.819, 15.954], [-12.766, -5.506, 16.064], [-13.042, -8.078, 16.063], [-13.323, -10.892, 15.766], [-10.417, -4.326, 16.026], [-8.84, -11.21, 15.362], [-15.38, -9.262, 16.001], [-12.564, -2.741, 15.622], [-7.57, -7.269, 18.157], [-9.731, -5.761, 18.177], [-10.002, -8.41, 18.146], [-10.263, -11.08, 18.155], [-10.523, -13.755, 18.183], [-11.911, -4.216, 18.221], [-12.128, -6.892, 18.235], [-12.438, -9.564, 18.185], [-12.695, -12.232, 18.202], [-14.335, -5.375, 18.177], [-14.588, -8.01, 18.218], [-14.834, -10.74, 18.129], [-6.675, -6.009, 20.389], [-8.832, -4.483, 20.389], [-9.102, -7.153, 20.389], [-9.372, -9.823, 20.389], [-9.642, -12.493, 20.389], [-10.99, -2.957, 20.389], [-11.26, -5.627, 20.389], [-11.53, -8.297, 20.389], [-11.799, -10.967, 20.389], [-13.418, -4.102, 20.389], [-13.687, -6.772, 20.389], [-13.957, -9.442, 20.389], [-8.473, -8.552, 22.603], [-10.631, -7.026, 22.603], [-10.9, -9.696, 22.603], [-11.17, -12.366, 22.603], [-8.203, -5.882, 22.603], [-12.788, -5.5, 22.603], [-13.058, -8.17, 22.603], [-13.328, -10.84, 22.603], [-10.361, -4.356, 22.603], [-8.743, -11.222, 22.603], [-15.485, -9.315, 22.603], [-12.519, -2.83, 22.603]]}, "structure_relaxed_by_DFT": {"cell_angstrom": [[-6.473, 4.577, 0.0], [-3.237, -9.154, 0.0], [0.0, 0.0, 28.103]], "elements": ["Zr", "Zr", "Zr", "Zr", "Zr", "N", "N", "N", "N", "N", "Zr", "Zr", "Zr", "Zr", "Zr", "N", "N", "N", "N", "N", "Zr", "Zr", "Zr", "Zr", "Zr", "N", "N", "N", "N", "N", "Zr", "Zr", "Zr", "Zr", "Zr", "N", "N", "N", "N", "N", "Zr", "Zr", "Zr", "Zr", "Zr", "N", "N", "N", "N", "N", "Zr", "Zr", "Zr", "Zr", "Zr", "N", "N", "N", "N", "N", "Ir", "Ir", "Ir", "Ir", "Ir", "Ir", "Ir", "Ir", "Ir", "Ir", "Ir", "Ir", "Ir", "Ir", "Ir", "Ir", "Ir", "Ir", "Ir", "Ir", "Ir", "Ir", "Ir", "Ir", "Ir", "Ir", "Ir", "Ir", "Ir", "Ir", "Ir", "Ir", "Ir", "Ir", "Ir", "Ir", "Ir", "Ir", "Ir", "Ir", "Ir", "Ir", "Ir", "Ir", "Ir", "Ir", "Ir", "Ir"], "positions_angstrom": [[-4.854, -2.287, 5.529], [-4.854, 2.29, 5.529], [-1.617, -2.287, 5.529], [-4.854, -6.864, 5.529], [-8.09, -2.287, 5.529], [-4.854, -4.577, 5.5], [-4.854, 0.0, 5.5], [-8.091, 0.0, 5.5], [-1.617, 0.0, 5.5], [-8.091, -4.577, 5.5], [-6.472, -4.576, 6.931], [-6.472, 0.001, 6.931], [-3.235, -4.576, 6.931], [-3.235, 0.001, 6.931], [-9.708, -4.576, 6.931], [-6.472, -2.288, 6.994], [-6.472, 2.29, 6.994], [-3.236, -2.288, 6.994], [-6.472, -6.865, 6.994], [-3.236, -6.865, 6.994], [-4.855, -2.288, 8.634], [-4.855, 2.289, 8.634], [-1.618, -2.288, 8.634], [-4.855, -6.866, 8.634], [-8.091, -2.288, 8.634], [-4.855, -4.577, 8.634], [-4.855, 0.0, 8.634], [-1.618, -4.577, 8.634], [-1.618, 0.0, 8.634], [-8.091, -4.577, 8.634], [-6.486, -4.588, 10.286], [-6.472, 0.003, 10.263], [-3.243, -4.592, 10.266], [-3.23, 0.015, 10.265], [0.011, 0.01, 10.285], [-6.492, -2.287, 10.248], [-6.453, 2.288, 10.252], [-3.237, -2.289, 10.203], [-3.249, 2.286, 10.286], [-3.226, -6.862, 10.28], [-4.847, -2.299, 11.87], [-4.851, 2.281, 11.987], [-1.632, -2.281, 11.868], [-4.85, -6.864, 11.963], [-8.095, -2.273, 11.982], [-4.874, -4.576, 11.938], [-4.854, -0.003, 11.894], [-8.099, 0.006, 11.901], [-1.608, -0.0, 11.93], [-8.091, -4.572, 11.91], [-6.531, -4.556, 13.547], [-6.475, 0.014, 13.513], [-3.228, -4.536, 13.568], [-3.26, -0.051, 13.537], [-9.666, -4.601, 13.533], [-6.414, -2.271, 13.354], [-6.534, 2.287, 13.357], [-3.237, -2.299, 13.107], [-6.44, -6.931, 13.408], [-3.262, -6.787, 13.357], [-8.419, -8.578, 15.881], [-10.527, -7.017, 15.346], [-10.94, -9.658, 15.871], [-11.164, -12.373, 15.896], [-8.196, -5.833, 15.893], [-12.783, -5.522, 15.985], [-13.04, -8.094, 15.987], [-13.309, -10.894, 15.763], [-10.413, -4.344, 15.958], [-8.832, -11.206, 15.298], [-15.388, -9.279, 15.935], [-12.566, -2.753, 15.592], [-7.579, -7.26, 18.074], [-9.728, -5.741, 18.099], [-10.001, -8.401, 18.068], [-10.275, -11.076, 18.069], [-10.517, -13.741, 18.098], [-11.917, -4.207, 18.126], [-12.121, -6.888, 18.142], [-12.437, -9.55, 18.109], [-12.697, -12.236, 18.113], [-14.331, -5.373, 18.087], [-14.588, -7.998, 18.122], [-14.837, -10.726, 18.065], [-6.677, -6.004, 20.299], [-8.835, -4.479, 20.299], [-9.105, -7.149, 20.299], [-9.374, -9.819, 20.299], [-9.644, -12.489, 20.299], [-10.993, -2.953, 20.299], [-11.262, -5.623, 20.299], [-11.532, -8.293, 20.299], [-11.802, -10.963, 20.299], [-13.42, -4.097, 20.299], [-13.69, -6.767, 20.299], [-13.96, -9.437, 20.299], [-8.476, -8.547, 22.513], [-10.633, -7.022, 22.513], [-10.903, -9.692, 22.513], [-11.173, -12.362, 22.513], [-8.206, -5.877, 22.513], [-12.791, -5.496, 22.513], [-13.061, -8.166, 22.513], [-13.33, -10.836, 22.513], [-10.364, -4.352, 22.513], [-8.745, -11.217, 22.513], [-15.488, -9.31, 22.513], [-12.521, -2.826, 22.513]]}, "notes_on_the_results": {"warnings": ["By PET-MAD's energies of known phases, these two would react, by 0.04 eV an atom. This is their contact before any new phase has grown."]}, "run_times": ["search of a film's placings with PET-MAD (108 atoms): 44 s on 16 vCPUs (Intel Xeon).", "r²SCAN+rVV10 relaxation of a slab, 5 runs (48 to 108 atoms): 55 to 573 s each on 16 vCPUs (Intel Xeon)."]}